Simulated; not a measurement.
{"step": "Al(EtCp)Cl* → AlCl* + (EtCp)*", "abbreviations": {"EtCp": "ethylcyclopentadienyl, C7H9"}, "face": "NiAl(100)", "about": "Part of a network of reactions for the thermal atomic layer deposition of NiAl on itself. The slab was cut from the crystal at rev-vdW-DF2's lattice (a = 2.881 Å), and is 8.6 Å thick, with its lowest 57% of atoms held and Al outermost. In rev-vdW-DF2 its surface energy is 26% above that of the lowest face that was tried, (110), at chemical potentials midway between those of the film's equilibria with its two neighbouring solids. In rev-vdW-DF2's tests of this slab with Cl, CO and an adatom, a finer k-mesh than the energies' moved an energy of adsorption by up to 0.02 eV (1.4%), a wider cell (where the site was the same) by 0.007 eV (0.4%), and more held layers by 0.03 eV (1.9%), where the percentages are of those energies' mean size.", "method": "Plane-wave PAW DFT in our DFT code. rev-vdW-DF2 made the structures and vibrations, from starts that learned potentials proposed, and r²SCAN+rVV10, optB88-vdW and RPBE are single points on those structures. optB88-vdW is close kin to rev-vdW-DF2, so their agreement shows little, and RPBE has no dispersion, so it binds large fragments too weakly. A star marks what is adsorbed. Each fragment is alone in its cell on a clean face, where a film that grows is crowded and rough. Energies are electronic, with no zero-point energy unless they say so. The slab is Al48Ni36, with its lowest 48 atoms held, in a cell of 1.00 nm² by 27.5 Å, with a dipole correction. Its k-mesh is 2×2 shifted for structures and 3×3 shifted for energies, which are extrapolated from a Gaussian smearing of 0.2 eV. Each energy had a search for lower electronic states. rev-vdW-DF2's also tested for a magnet, and the other methods have spin only where it found one. Wavenumbers are with the slab held still, so by the reduced mass the stretch of a bond to one of its atoms is too low, by up to about half where that atom is much the lighter. Reactants and products are each at their lowest found, and apart, from runs that aren't among those timed here. Atoms count as bonded within 1.22 times the sum of their covalent radii plus 0.1 Å, and hollows of different stacking aren't told apart.", "search": "The learned potential PET-MAD began 32 scans, and refined the lowest, which it also tried at 24 other places. Another learned potential climbed from 32 copies of the lowest tops. A second search began from a low pose of Al(EtCp)Cl* that DFT had relaxed. DFT tried 3 of the lowest paths, and a lower one may exist. Moves between sites and conformers are taken to be faster than the step. One calculator jumped between all these structures, which is the likely cause of any warning on its trajectory's energy.", "known_errors": ["Against 15 barriers of small molecules on Ru, Rh, Ir and NiAl, derived from measurements (three are those of functionals that match molecular beams, one of them RPBE), the mean absolute error was 0.41 eV (46% of the mean size) in rev-vdW-DF2, 0.50 (55%) in r²SCAN+rVV10, 0.35 (39%) in optB88-vdW and 0.16 (18%) in RPBE. On average rev-vdW-DF2 put the 7 from the gas 0.56 eV (77%) too low, the 5 splittings on the surface 0.29 eV (31%) too low and the 3 recombinations 0.28 eV (22%) too high. In rev-vdW-DF2, 29 differences between them of over 0.2 eV (0.87 on average) were 58% off, and 86% had the right sign. So rev-vdW-DF2 missed our pass mark (0.2 eV and 25%, with differences under 50% off and 85% right in sign). RPBE met it. Trends between faces are barely tested. No measured case had a halogen, a precursor or a large ligand, or was on Mo or a silicide.", "In all 26 whole reactions that were checked against tabulated enthalpies (of metal halides, carbonyls and RuO₄), all four methods put the way from the gaseous precursor to the film too far uphill, by a mean 1.6 to 1.9 eV a molecule (47% to 57% of the mean size). Their spread doesn't show this error, and how it's shared among the steps is unknown.", "A random 162 steps were searched again on PET-MAD alone, about three times as hard and from another seed. In rev-vdW-DF2 its top was over 0.1 eV lower (about 14% of a typical barrier) in 24, and that much higher in 11. Only 10 of the lower ones were converged saddles that lead to the products, and those were at most 0.5 eV lower.", "As a test of the program alone, VASP made r²SCAN+rVV10 single points on the same structures for 1099 steps of smaller fragments without spin. Its barriers differed from our DFT code's by a mean 0.004 eV (0.6% of their mean size), and by at most 0.03."], "outcome": "On the lowest proposed path DFT found no saddle, and its start relaxed straight to the products. The top is no stationary point: DFT relaxed it with its reacting coordinates held where PET-MAD's path was highest, and with springs on any other bond within the adsorbate that was about to part.", "top_above_the_reactants_eV": {"r²SCAN+rVV10": 0.56, "optB88-vdW": 0.58, "RPBE": 0.06}, "reaction_energy_eV": {"rev-vdW-DF2": -0.86, "r²SCAN+rVV10": -0.96, "optB88-vdW": -0.86, "RPBE": -1.38, "range": "0.52 eV, 51% of their mean size (0.10 eV without RPBE)", "signs": "agree"}, "rates": {"about": "By transition-state theory, at kT/h over the highest in free energy of the top and the two sides, with no tunnelling, diffusion or count of equivalent paths. Where two fragments meet, a constant is per site, and is to be multiplied by both coverages. The adsorbate's atoms vibrate harmonically on a rigid slab, with imaginary modes and those under 50 cm⁻¹ raised to that, which understates the entropy of what is loosely bound.", "°C": [200, 300, 400], "forward": {"rev-vdW-DF2_zero_point_change_to_the_top_eV": 0.02, "rev-vdW-DF2_prefactor_over_the_top_at_300_°C_per_s": "3.5e+14", "log10_rate_constant_per_s": {"rev-vdW-DF2": [8.2, 9.4, 10.2], "r²SCAN+rVV10": [8.3, 9.5, 10.3], "optB88-vdW": [8.0, 9.3, 10.1], "RPBE": [13.0, 13.1, 13.1], "range": [5.0, 3.8, 3.0], "range_without_RPBE": [0.3, 0.2, 0.2]}}, "backward": {"rev-vdW-DF2_zero_point_change_to_the_top_eV": 0.01, "rev-vdW-DF2_prefactor_over_the_top_at_300_°C_per_s": "2.1e+13", "log10_rate_constant_per_s": {"rev-vdW-DF2": [-2.0, 0.7, 2.6], "r²SCAN+rVV10": [-3.0, -0.1, 2.0], "optB88-vdW": [-2.2, 0.6, 2.5], "RPBE": [-2.8, -0.2, 1.6], "range": [1.0, 0.9, 1.0], "range_without_RPBE": [1.0, 0.8, 0.6]}}}, "in_rev-vdW-DF2": {"apart": {"Al(EtCp)Cl*": "Al to 3 Al; C to 1 Al (×4); Cl to 1 Al", "AlCl*": "Al to 4 Al", "(EtCp)*": "C to 1 Al (×4)"}, "along_the_path": {"top": {"eV_against_the_top_on_the_structures_mesh": 0.0, "parting_Al1–C10_Å": 2.46, "bonded": "Al to 2 Al; C to 1 Al (×2)"}, "after": {"parting_Al1–C10_Å": 3.46, "bonded": "Al to 4 Al; C to 1 Al (×2)"}}, "at_the_top": {"bonds_to_the_slab_Å": {"Al1–Al(s)": [2.57, 2.57], "C14–Al(s)": [2.22], "C16–Al(s)": [2.26]}, "own_bonds_Å": {"C2–C6": 1.53, "C6–C9": 1.49, "Al1–C10": 2.46, "C9–C10": 1.42, "C10–C12": 1.41, "C12–C14": 1.42, "C9–C16": 1.42, "C14–C16": 1.49, "Al1–Cl18": 2.17}, "bader_charge_e": -1.2, "bader_charges_e": {"Al1": 0.51, "C2": 0.03, "C6": 0.04, "C9": -0.01, "C10": -0.25, "C12": -0.05, "C14": -0.43, "C16": -0.42, "Cl18": -0.84}, "work_function_eV": {"clean": 4.22, "with_it": 4.01}, "largest_move_of_a_slab_atom_Å": 0.2, "wavenumbers_cm-1": "65i 39 48 63 68 79 114 125 166 180 188 196 221 243 342 411 468 576 586 631 642 693 761 783 819 872 900 948 966 1020 1039 1041 1052 1157 1182 1227 1272 1321 1350 1358 1390 1410 1435 1440 1449 2798 2929 2961 2976 2994 3004 3019 3083 3108", "structure_Å": "Al1 0.00 0.00 2.02; C2 5.16 0.77 3.66; H3 5.72 0.44 2.77; H4 5.55 1.76 3.93; H5 5.40 0.08 4.48; C6 3.66 0.83 3.40; H7 3.46 1.55 2.57; H8 3.13 1.24 4.27; C9 3.05 -0.48 3.03; C10 1.76 -0.93 3.45; H11 1.16 -0.45 4.22; C12 1.58 -2.26 2.99; H13 0.72 -2.90 3.22; C14 2.70 -2.64 2.19; H15 3.08 -3.67 2.27; C16 3.63 -1.49 2.22; H17 4.72 -1.65 2.21; Cl18 -1.30 0.50 3.68; Al(s) 1.36 0.88 0.02; Al(s) -0.28 -1.57 0.01; Al(s) 2.19 -3.13 0.08; Al(s) 3.77 -0.78 0.08"}}, "doubts": ["Some of these results are doubtful; see the notes after them."], "notes_on_the_results": {"doubts": ["Al(EtCp)Cl* has a ring that lies on the slab, and holds its Al by only one carbon, so it's well on the way to splitting."]}, "run_times": ["a search for a fragment's poses with the learned potential PET-MAD (102 atoms): 1,562 s on 16 vCPUs (Intel Xeon).", "a search for a step's saddles with the learned potential PET-MAD, 2 runs (102 atoms): 485 to 663 s each on 16 vCPUs (AMD EPYC, Intel Xeon).", "rev-vdW-DF2 search for a saddle and its ends in our DFT code, with the learned potential PET-MAD choosing the steps, 3 runs (102 atoms): 160 to 2,580 s each on 16 vCPUs (AMD EPYC).", "rev-vdW-DF2 relaxation of a slab in our DFT code (84 atoms): 53 s on 16 vCPUs (Intel Xeon).", "rev-vdW-DF2 single point on a slab in our DFT code, with a search for lower electronic states, 3 runs (84 to 102 atoms): 37 to 256 s each on 16 vCPUs (AMD EPYC, Intel Xeon).", "r²SCAN+rVV10 single point on a slab in our DFT code, with a search for lower electronic states, 2 runs (84 to 102 atoms): 130 to 244 s each on 16 vCPUs (AMD EPYC, Intel Xeon).", "optB88-vdW single point on a slab in our DFT code, with a search for lower electronic states, 2 runs (84 to 102 atoms): 62 to 73 s each on 16 vCPUs (Intel Xeon).", "RPBE single point on a slab in our DFT code, with a search for lower electronic states, 2 runs (84 to 102 atoms): 44 to 45 s each on 16 vCPUs (AMD EPYC, Intel Xeon).", "searches for saddles and their ends with a learned potential, and not DFT (102 atoms): 9 s on one shared H100.", "rev-vdW-DF2 force constants of an adsorbate by finite differences in our DFT code, 3 runs (102 atoms): 1,431 to 1,593 s each on 16 vCPUs (Intel Xeon)."]}